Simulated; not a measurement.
{"formula": "Cs3CaTc2O8", "space_group": "P-3m1", "property": "band gap", "method": {"name": "HSE06, without phonons or spin–orbit coupling", "program": "dft", "known_error": "In our tests HSE06 and r²SCAN disagreed on which magnets are half-metals, as on Co₂MnSi and Co₂FeSi, and we have no test of one spin's gap against measurement."}, "notes": ["HSE06 exaggerates a metal's splitting of the spins, and can make a half-metal of one that really has no such gap, or no moments.", "The calculation keeps the crystal's symmetry, so it could miss a gap that needs orbitals or charges to order, or atoms to pair.", "Spin–orbit coupling, which is left out, can open a gap in a partly filled 4d or 5d shell.", "An atomic sphere holds only a third to three quarters of a 4d or 5d ion's spin.", "The remaining notes are on the crystal's structure and ground state.", "Without a U, r²SCAN can turn an insulating oxide or halide with moments into a metal.", "r²SCAN can give a metal moments that are too large, or that the real one lacks, and can choose the wrong order."], "caution": "The crystal's structure or ground state is in some doubt; see the notes after the results.", "values": {"band_gap_eV": 0.0, "gap_of_one_spin_eV": 4.95, "sizes_of_the_largest_moments_within_atomic_spheres_μB": {"Tc": 0.65}}, "structure": {"cell": {"a": 6.259, "c": 8.272}, "sites": [["Cs", "1a", 0, 0, 0], ["Cs", "2d", "1/3", "2/3", 0.3109], ["Ca", "1b", 0, 0, 0.5], ["Tc", "2d", "1/3", "2/3", 0.7469], ["O", "2d", "1/3", "2/3", 0.9587], ["O", "6i", 0.1776, 0.8224, 0.6668]], "relaxed_in": "r²SCAN", "starting_structure": "a calculated one from the Alexandria database"}, "ground_state": {"method": "r²SCAN", "program": "dft", "energy_above_hull_meV_per_atom": 58, "band_gap_eV": 0.0, "magnetic_order": "ferromagnetic", "kind_of_order_is_decided_in_this_method": false}, "notes_on_the_results": {"notes": ["It is a half-metal in HSE06: the minority spin has a gap of 4.95 eV, with the Fermi level about 3.5 eV above the gap's lower edge.", "In r²SCAN it is a half-metal too.", "The remaining notes are on the crystal's structure and ground state.", "The magnetic order is undecided, since the lowest states are too close to rank with confidence.", "A distortion to a lower symmetry strains the crystal by up to 0.4% and shifts atoms by up to 0.02 Å, which is averaged out in the structure that is given.", "The ground state's Fermi level lies about 0.2 eV below a gap of about 0.6 eV, with 1 hole between them for every 14 atoms."]}, "run_times": {"this_property": ["HSE06 single point with band energies (14 atoms, 64 k-points, bands at 9 k-points, spin-polarised): 2.5 min on 16 vCPUs (Intel Xeon).", "HSE06 single point with band energies (14 atoms, 64 k-points, bands at 9 k-points, spin-polarised): 82 s on 32 vCPUs (Intel Xeon).", "PBEsol+U single point, 4 runs (14 atoms, 16 k-points, spin-polarised): 11 to 34 s each on 4 vCPUs (Intel Xeon), summing to 73 s.", "PBEsol+U search for the lowest filling of the orbitals (14 atoms, 16 k-points, spin-polarised, light settings): 5.3 min on 4 vCPUs (Intel Xeon).", "Together these used 1.8 vCPU-hours."]}}